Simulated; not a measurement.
{"formula": "Ti2Co7", "space_group": "Fmmm", "property": "magnetic ground state among collinear orders", "method": {"name": "r²SCAN", "program": "dft", "known_error": "On metals of V to Ni other than oxides and halides in our tests, it told rightly whether a magnet has a net moment or is an antiferromagnet in 82 of 96, made strong magnets' net moments 14% too large on average, and gave moments to 13 of 22 that have no magnetic order. Its competing phases and elements may have used any of our builds. Put on one zero, their energies agreed within 0.13 meV per atom in nine of ten, but about one magnetic run in fifty ended in another state."}, "notes": ["The moments are spins alone, and a site's is that within a sphere whose radius is about 0.4 of its atom's shortest bond.", "A label such as Co1 counts that element's sites, in the structure's order.", "Moments that are too large can reverse the polarisation's sign, as they do in iron.", "r²SCAN puts the magnetic metals Cr, Fe and Co too low in energy beside many of their compounds, so one that has been made can seem unstable, most of all where that element is among its competing phases.", "In our tests r²SCAN made most magnetic metals' net moments too large, a few by over half. A weak moment can be several times too large, and even a large one may not be real."], "caution": "Some of these results are doubtful; see the notes after them.", "values": {"magnetic_order": "ferrimagnetic", "kind_of_order_is_decided_in_this_method": true, "net_moment_μB_per_formula_unit": 9.45, "magnetisation_T": 1.02, "site_moments_μB": {"Ti": -0.63, "Co1": 1.6, "Co2": 1.81, "Co3": 1.7}, "spin_polarisation_at_fermi_level_percent": -47, "list_of_orders": [{"order": "parallel spins on Co1, Co2 and Co3 with Ti opposed", "energy_meV_per_magnetic_atom": 0}, {"order": "spins opposed in none of the Co2–Co2 pairs at 2.22 Å, all of the Co3–Co3 pairs at 2.29 Å, none of the Co1–Co2 pairs at 2.35 Å and none of the Co1–Co3 pairs at 2.45 Å", "energy_meV_per_magnetic_atom": 79}, {"order": "spins opposed in none of the Co2–Co2 pairs at 2.22 Å, none of the Co3–Co3 pairs at 2.29 Å, none of the Co1–Co2 pairs at 2.35 Å and all of the Co1–Co3 pairs at 2.45 Å", "energy_meV_per_magnetic_atom": 128}, {"order": "spins opposed in all of the Co2–Co2 pairs at 2.22 Å, none of the Co3–Co3 pairs at 2.29 Å, half of the Co1–Co2 pairs at 2.35 Å and none of the Co1–Co3 pairs at 2.45 Å", "energy_meV_per_magnetic_atom": 207}]}, "structure": {"cell": {"a": 4.444, "b": 8.275, "c": 11.731}, "sites": [["Ti", "8i", 0, 0, 0.3625], ["Co", "4a", 0, 0, 0], ["Co", "8e", 0.25, 0.25, 0], ["Co", "16m", 0, 0.1606, 0.1755]], "relaxed_in": "r²SCAN", "starting_structure": "a guess, made by putting other elements into another crystal's structure, and relaxing or resizing it with learned potentials"}, "ground_state": {"method": "r²SCAN", "program": "dft", "energy_above_hull_meV_per_atom": 32}, "notes_on_the_results": {"notes": ["By their coarse meshes of k-points, the list's energies can be several meV off.", "The polarisation is averaged over about 0.1 eV, and is negative since it favours the minority spin.", "The crystal's relaxation began in space group C2/m with 9 atoms in the primitive cell, and ended within 0.03 Å of the higher symmetry of space group Fmmm.", "This is the lowest state found from 17 collinear starts. The list's distances and energies, per Co, are from rougher runs with fewer k-points, on the structure relaxed from parallel spins. With the two compared states relaxed and with the full k-points, the best other state whose large spins aren't parallel lies 72 meV per Co higher. The list leaves out further states, from +156 up."]}}